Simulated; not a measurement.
{"formula": "TiTa2Pt", "space_group": "P4_2/mmc", "property": "plasma frequency and Fermi velocity", "method": {"name": "r²SCAN", "program": "The DFT code and BoltzTraP2 26.3.1", "known_error": "In our tests on 28 metals, its plasma frequencies missed the measured ones by 13% in the median and were mostly too high, most of all in the magnets Fe and FeSn, at 1.7 and 2.6 times the measured."}, "notes": ["BoltzTraP2 interpolated the bands from 150 irreducible k-points. The sums over the Fermi surface are at 300 K, without spin–orbit coupling. The plasma frequency is Drude's, unscreened. All electrons are taken to have one mean free path λ, which isn't calculated. Correlations that make electrons heavier are left out."], "caution": "The crystal's structure or ground state is in some doubt; see the notes after the results.", "values": {"plasma_frequency_eV": 3.46, "rms_fermi_velocity_1e5_m_per_s": 4.3, "resistivity_times_mean_free_path_1e-16_ohm_m2": 18.2, "lowest_plasma_frequency_eV": 3.21, "highest_plasma_frequency_eV": 3.9, "resistivity_times_mean_free_path_along_best_axis_1e-16_ohm_m2": 13.8, "resistivity_times_mean_free_path_along_worst_axis_1e-16_ohm_m2": 21.7}, "structure": {"cell": {"a": 5.145, "c": 5.07}, "sites": [["Ti", "2e", 0, 0, 0.25], ["Ta", "4k", 0.2504, 0.5, 0.5], ["Pt", "2c", 0, 0.5, 0]], "relaxed_in": "r²SCAN", "starting_structure": "a calculated one from the Open Quantum Materials Database"}, "ground_state": {"method": "r²SCAN", "program": "dft", "energy_above_hull_meV_per_atom": 8, "magnetic_order": "none"}, "notes_on_the_results": {"notes": ["The plasma frequency is 3.21 eV in the ab plane and 3.90 along c, with a root mean square of 3.46. On their own k-mesh, these sums have 0.42 states per eV and atom at the Fermi level.", "The resistivity times λ is 21.7 × 10⁻¹⁶ Ω m² in the ab plane and 13.8 along c, with a harmonic mean of 18.2.", "The remaining notes are on the crystal's structure and ground state.", "The crystal lies 8 meV per atom above another structure of this formula, one from OQMD in space group Ama2."]}, "run_times": {"this_property": ["r²SCAN single point with band energies, 2 runs (8 atoms, 320 k-points): 20 s (bands at 70 k-points) and 23 s (bands at 150 k-points) on 4 vCPUs (Intel Xeon).", "r²SCAN single point with band energies (8 atoms, 320 k-points, bands at 320 k-points): 18 s on 16 vCPUs (Intel Xeon).", "BoltzTraP2, band interpolation and Boltzmann transport, 2 runs (8 atoms, 8 bands): 4 s (70 irreducible k-points) and 6 s (150 irreducible k-points) on 4 vCPUs (AMD EPYC).", "Together these used 8.3 vCPU-minutes."]}}